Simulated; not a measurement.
{"step": "SiBrCH3* → CH3* + SiBr*", "face": "W(110)", "about": "Part of a network of reactions for the thermal atomic layer deposition of W on itself. The slab was cut from the crystal at rev-vdW-DF2's lattice (a = 3.172 Å), and is 6.7 Å thick, with its lowest 50% of atoms held. In rev-vdW-DF2's tests of this slab with Cl, CO and an adatom, a finer k-mesh than the energies' moved an energy of adsorption by up to 0.04 eV (2.1%), a wider cell (where the site was the same) by 0.010 eV (0.5%), and more held layers by 0.02 eV (0.8%), where the percentages are of those energies' mean size.", "method": "Plane-wave PAW DFT in our DFT code. rev-vdW-DF2 made the structures and vibrations, from starts that learned potentials proposed, and r²SCAN+rVV10, optB88-vdW and RPBE are single points on those structures. optB88-vdW is close kin to rev-vdW-DF2, so their agreement shows little, and RPBE has no dispersion, so it binds large fragments too weakly. A star marks what is adsorbed. Each fragment is alone in its cell on a clean face, where a film that grows is crowded and rough. Energies are electronic, with no zero-point energy unless they say so. The slab is W64, with its lowest 32 atoms held, in a cell of 1.14 nm² by 25 Å, with a dipole correction. Its k-mesh is 3×3 for structures and 3×3 for energies, which are extrapolated from a Gaussian smearing of 0.2 eV. Each energy had a search for lower electronic states. rev-vdW-DF2's also tested for a magnet, and the other methods have spin only where it found one. Wavenumbers are with the slab held still, so by the reduced mass the stretch of a bond to one of its atoms is too low, by up to about half where that atom is much the lighter. Reactants and products are each at their lowest found, and apart, from runs that aren't among those timed here. Atoms count as bonded within 1.22 times the sum of their covalent radii plus 0.1 Å, and hollows of different stacking aren't told apart.", "search": "The learned potential PET-MAD began 36 scans and 80 guesses with the bonds half made, and refined the lowest. Another learned potential climbed from 32 copies of the lowest tops. DFT tried 2 of the lowest paths, and a lower one may exist. Moves between sites and conformers are taken to be faster than the step. One calculator jumped between all these structures, which is the likely cause of any warning on its trajectory's energy.", "known_errors": ["Against 15 barriers of small molecules on Ru, Rh, Ir and NiAl, derived from measurements (three are those of functionals that match molecular beams, one of them RPBE), the mean absolute error was 0.41 eV (46% of the mean size) in rev-vdW-DF2, 0.50 (55%) in r²SCAN+rVV10, 0.35 (39%) in optB88-vdW and 0.16 (18%) in RPBE. On average rev-vdW-DF2 put the 7 from the gas 0.56 eV (77%) too low, the 5 splittings on the surface 0.29 eV (31%) too low and the 3 recombinations 0.28 eV (22%) too high. In rev-vdW-DF2, 29 differences between them of over 0.2 eV (0.87 on average) were 58% off, and 86% had the right sign. So rev-vdW-DF2 missed our pass mark (0.2 eV and 25%, with differences under 50% off and 85% right in sign). RPBE met it. Trends between faces are barely tested. No measured case had a halogen, a precursor or a large ligand, or was on Mo or a silicide.", "A random 162 steps were searched again on PET-MAD alone, about three times as hard and from another seed. In rev-vdW-DF2 its top was over 0.1 eV lower (about 14% of a typical barrier) in 24, and that much higher in 11. Only 10 of the lower ones were converged saddles that lead to the products, and those were at most 0.5 eV lower.", "As a test of the program alone, VASP made r²SCAN+rVV10 single points on the same structures for 1099 steps of smaller fragments without spin. Its barriers differed from our DFT code's by a mean 0.004 eV (0.6% of their mean size), and by at most 0.03."], "outcome": "On the lowest proposed path DFT couldn't converge this step's saddle, so the barrier is only an estimate, which may be too high or too low. The top is no stationary point: DFT relaxed it with its reacting coordinates held where PET-MAD's path was highest, and with springs on any other bond within the adsorbate that was about to part. ", "reaction_energy_eV": {"rev-vdW-DF2": -3.31, "r²SCAN+rVV10": -3.86, "optB88-vdW": -3.1, "RPBE": -3.39, "range": "0.76 eV, 22% of their mean size (0.76 eV without RPBE)", "signs": "agree"}, "in_rev-vdW-DF2": {"apart": {"SiBrCH3*": "Br to 1 W", "CH3*": "C to 3 W", "SiBr*": "Si to 4 W"}, "at_the_top": {"bonds_to_the_slab_Å": {"Br6–W(s)": [2.79, 2.87]}, "own_bonds_Å": {"C1–H2": 1.11, "C1–H3": 1.1, "C1–H4": 1.11, "C1–Si5": 1.88, "Si5–Br6": 2.47}, "bader_charge_e": -0.17, "bader_charges_e": {"C1": -0.8, "H2": 0.02, "H3": 0.03, "H4": 0.03, "Si5": 1.11, "Br6": -0.56}, "work_function_eV": {"clean": 5.02, "with_it": 4.34}, "d_band_centre_of_the_bonded_atoms_when_clean_eV": 0.0, "moment_of_the_cell_μB": 0.24, "largest_move_of_a_slab_atom_Å": 0.05, "wavenumbers_cm-1": "60i 3i 39 44 71 96 145 166 226 561 641 675 1168 1334 1350 2779 2852 2991", "structure_Å": "C1 0.00 0.00 3.44; H2 0.87 0.10 2.75; H3 -0.02 0.89 4.09; H4 -0.91 0.02 2.80; Si5 0.10 -1.61 4.40; Br6 0.16 -3.10 2.43; W(s) -1.16 -2.51 0.04; W(s) 1.64 -2.55 0.03"}}, "run_times": ["a search for a fragment's poses with the learned potential PET-MAD (70 atoms): 524 s on 16 vCPUs (Intel Xeon).", "a search for a step's saddles with the learned potential PET-MAD (70 atoms): 2,330 s on 16 vCPUs (AMD EPYC).", "rev-vdW-DF2 search for a saddle and its ends in our DFT code, with the learned potential PET-MAD choosing the steps (70 atoms): 12,260 s on 16 vCPUs (Intel Xeon).", "rev-vdW-DF2 relaxation of a slab in our DFT code (64 atoms): 78 s on 16 vCPUs (Intel Xeon).", "rev-vdW-DF2 single point on a slab in our DFT code, with a search for lower electronic states, 3 runs (64 to 70 atoms): 122 to 651 s each on 16 vCPUs (AMD EPYC, Intel Xeon).", "r²SCAN+rVV10 single point on a slab in our DFT code, with a search for lower electronic states, 2 runs (64 to 70 atoms): 151 to 639 s each on 16 vCPUs (AMD EPYC, Intel Xeon).", "optB88-vdW single point on a slab in our DFT code, with a search for lower electronic states, 2 runs (64 to 70 atoms): 45 to 476 s each on 16 vCPUs (AMD EPYC).", "RPBE single point on a slab in our DFT code, with a search for lower electronic states, 2 runs (64 to 70 atoms): 29 to 342 s each on 16 vCPUs (AMD EPYC, Intel Xeon).", "searches for saddles and their ends with a learned potential, and not DFT (70 atoms): 19 s on one shared H100.", "rev-vdW-DF2 force constants of an adsorbate by finite differences in our DFT code (70 atoms): 2,995 s on 16 vCPUs (Intel Xeon)."]}